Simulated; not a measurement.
{"formula": "Sr8In2P", "space_group": "C2/m", "property": "relaxed structure and formation energy", "method": {"name": "r²SCAN", "program": "dft", "known_error": "On alloys and other crystals with few anions or none in our tests, it missed measured formation enthalpies by 0.05 eV per atom and volumes by 1.5% on average. Its competing phases and elements may have used any of our builds. Put on one zero, their energies agreed within 0.13 meV per atom in nine of ten, but about one magnetic run in fifty ended in another state."}, "notes": ["A learned potential took the relaxation's first steps, and DFT finished it. No distortion of lower symmetry was looked for, except any that an order of spins or orbitals brings, so the crystal may be unstable against one.", "The hull is built from a list of measured and predicted phases of these elements, in the same method. Most of those were relaxed by a learned potential and then loosely by DFT, which in a few left the potential's cell as it was.", "The states at the Fermi level are averaged over about 0.1 eV.", "A label such as Sr1 counts that element's sites, in the structure's order.", "Our list of phases has no other structure of this formula, so none was compared."], "caution": "Some of these results are doubtful; see the notes after them.", "values": {"formation_energy_eV_per_atom": -0.478, "energy_above_hull_meV_per_atom": 62, "cohesive_energy_eV_per_atom": 2.53, "band_gap_eV": 0.0, "states_at_fermi_level_per_eV_per_atom": 0.6, "unenhanced_sommerfeld_coefficient_mJ_per_K2_per_mol_of_atoms": 1.42, "density_g_per_cm3": 3.24, "volume_Å3_per_atom": 44.82, "magnetic_order": "ferromagnetic", "kind_of_order_is_decided_in_this_method": false, "net_moment_μB_per_formula_unit": 1.18, "dimensions_of_bonding": 3, "is_polar": false, "nearest_neighbours_Å": {"Sr–P": 3.02, "Sr–In": 3.35}, "neighbours": {"Sr1": "2 In at 3.35 Å (85° apart) and 7 Sr at 4.14 to 4.29 Å", "Sr2": "1 P at 3.05 Å, 2 In at 3.49 Å and 4 Sr (2 at 4.12, 1 at 4.23 and 1 at 4.25 Å)", "Sr3": "3 In (2 at 3.44 and 1 at 3.94 Å, the nearest two 82° apart) and 5 Sr (2 at 4.14, 1 at 4.23 and 2 at 4.33 Å)", "Sr4": "2 P at 3.02 Å (97° apart), 1 In at 3.76 Å and 7 Sr at 4.00 to 4.29 Å", "In": "8 Sr at 3.35 to 3.94 Å", "P": "6 Sr (4 at 3.02 and 2 at 3.05 Å) [PSr₆ octahedron, angles 83 to 97°]"}, "lowest_mixture_of_other_formulas": [{"formula": "Sr28In11", "space_group": "Imm2", "share_of_atoms": 0.645, "formation_energy_eV_per_atom": -0.388, "structure_is_from": "the Materials Project"}, {"formula": "Sr5P3", "space_group": "P6_3/mcm", "share_of_atoms": 0.242, "formation_energy_eV_per_atom": -1.198, "structure_is_by_analogy": true}, {"formula": "Sr", "share_of_atoms": 0.113}], "energy_above_that_mixture_meV_per_atom": 62}, "structure": {"cell": {"a": 24.734, "b": 4.523, "c": 8.822, "beta": 92.23}, "sites": [["Sr", "4i", 0.1064, 0, 0.5317], ["Sr", "4i", 0.1233, 0, 0.0131], ["Sr", "4i", 0.2652, 0, 0.2964], ["Sr", "4i", 0.4905, 0, 0.7737], ["In", "4i", 0.3397, 0, 0.6994], ["P", "2a", 0, 0, 0]], "relaxed_in": "r²SCAN", "before_relaxation": {"source": "a calculated one from the Alexandria database", "space_group": "C2/m", "cell": {"a": 24.496, "b": 4.49, "c": 9.027, "beta": 92.76}, "sites": [["Sr", "4i", 0.1039, 0, 0.5224], ["Sr", "4i", 0.1245, 0, 0.0086], ["Sr", "4i", 0.2655, 0, 0.3], ["Sr", "4i", 0.4913, 0, 0.7776], ["In", "4i", 0.3398, 0, 0.7074], ["P", "2a", 0, 0, 0]]}}, "notes_on_the_results": {"notes": ["The formation energy is relative to fcc Sr (ferromagnetic in r²SCAN, unlike the real metal; the moments lower that metal by about 8 meV per Sr atom), tetragonal In and black P (measured enthalpies usually start from red P or else from white P, which lies higher).", "The magnetic order is undecided, since a rougher run with opposed spins, which are slight within the atomic spheres, ended near or below parallel spins and wasn't followed up. DFT often gives a metal weak moments that the real one lacks, so this one's may not be real."]}, "run_times": {"relaxation_and_ground_state": ["The learned potential PET-MAD, first guess at the structure, which DFT may not use (11 atoms): 10 s on 4 vCPUs (Intel Xeon).", "r²SCAN single point, 2 runs (11 atoms): 28 s (80 k-points, light settings) and 35 s (25 k-points, spin-polarised) on 4 vCPUs (Intel Xeon).", "r²SCAN single point, 8 runs (spin-polarised, light settings): from 8 s (11 atoms, 80 k-points) to 77 s (22 atoms, 40 k-points) on 16 vCPUs, summing to 3.8 min.", "r²SCAN relaxation, 5 runs (11 atoms): from 17 s (225 k-points, 4 steps) to 40 s (96 k-points, 7 steps) on 16 vCPUs, summing to 2.7 min.", "r²SCAN single point with band energies (11 atoms, 225 k-points, bands at 156 k-points, spin-polarised): 82 s on 16 vCPUs (Intel Xeon).", "Together these used 2.2 vCPU-hours."]}}